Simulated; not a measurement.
{"formula": "In3SbS6", "space_group": "P2_1/m", "property": "spin–orbit splittings at the band edges", "method": {"name": "r²SCAN with spin–orbit coupling", "program": "dft", "known_error": "In our tests on 11 semiconductors with no atom heavier than tellurium, r²SCAN's split-off energies were typically 5% under the measured ones (in Carrier and Wei, arXiv:cond-mat/0403409), while its gaps are usually too narrow, and its spin splittings have had only one test against measurement (Sakano et al., arXiv:1205.3005)."}, "notes": ["The bands, and so the gap, were made self-consistent with spin–orbit coupling, with no atom moved.", "The crystal has an inversion, which with time reversal keeps every level twofold, so no band's spins are split.", "Coordinates of k are in the reciprocal axes of the conventional cell.", "The remaining notes are on the crystal's structure and ground state.", "The gap in r²SCAN+rVV10 is typically 20 to 30% too narrow, by our tests."], "caution": "The crystal's structure or ground state is in some doubt; see the notes after the results.", "values": {"r²SCAN_gap_without_the_coupling_eV": 1.87, "r²SCAN_gap_with_the_coupling_eV": 1.83, "valence_top_at": "near k = (0, 0.04, 0)", "conduction_bottom_at": "near k = (0.08, 0, −0.25)", "valence_spin_splitting_meV": 0, "valence_spin_splitting_coefficient_α_eV_Å": 0, "conduction_spin_splitting_meV": 0, "conduction_spin_splitting_coefficient_α_eV_Å": 0}, "structure": {"cell": {"a": 12.274, "b": 3.861, "c": 10.661, "beta": 114.55}, "sites": [["In", "2e", 0.0306, 0.25, 0.152], ["In", "2e", 0.3671, 0.25, 0.8963], ["In", "2e", 0.788, 0.25, 0.5088], ["Sb", "2e", 0.4086, 0.25, 0.3196], ["S", "2e", 0.0656, 0.25, 0.4003], ["S", "2e", 0.1086, 0.25, 0.9591], ["S", "2e", 0.4107, 0.25, 0.557], ["S", "2e", 0.5815, 0.25, 0.9187], ["S", "2e", 0.7469, 0.25, 0.2608], ["S", "2e", 0.7554, 0.25, 0.7298]], "relaxed_in": "r²SCAN+rVV10", "starting_structure": "a calculated one from the Alexandria database"}, "ground_state": {"method": "r²SCAN+rVV10", "program": "dft", "energy_above_hull_meV_per_atom": 32, "magnetic_order": "none"}, "notes_on_the_results": {"notes": ["Without the coupling, neither edge is a threefold level that lies clear of the other bands, so no split-off energy is given.", "The remaining notes are on the crystal's structure and ground state.", "The crystal's relaxation moved far from the starting structure.", "The crystal's strongest bonds, judged by their lengths, formed layers before its relaxation, and now form a three-dimensional network."]}, "run_times": {"this_property": ["r²SCAN single point (20 atoms, 18 k-points): 13 s on 4 vCPUs (AMD EPYC).", "r²SCAN single point (20 atoms, 84 k-points): 10 s on 16 vCPUs (AMD EPYC).", "r²SCAN single point with band energies, 4 runs (20 atoms, 18 k-points): from 10 s (bands at 20 k-points) to 19 s (bands at 72 k-points) on 16 vCPUs (AMD EPYC), summing to 56 s.", "r²SCAN+SOC single point with band energies (20 atoms, 18 k-points, with a search for the band edges over many further k-points): 27 s on 16 vCPUs (AMD EPYC).", "Together these used 26 vCPU-minutes."]}}